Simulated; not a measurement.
{"formula": "YBiSe3", "space_group": "P2_1/m", "property": "point defect", "of": {"defect": "Mg on Y's site"}, "method": {"name": "DD-RSH-CAM supercell at one k-point, with the atoms held where r²SCAN+rVV10 left them after a search in PBEsol, and corrected for its size", "program": "VASP 6.6.1, with our DFT code for the band gap and the permittivities, and pydefect 0.10.1 for the correction", "known_error": "Four deep acceptors' levels were 0.4 to 1.2 eV deeper than measured."}, "notes": ["Charges from +1 to −1 were calculated, in a supercell of 50 atoms whose images lie 10.9 Å apart. There, at one mean-value k-point, away from Γ, VASP relaxed nine defect structures with PBEsol, and then, with r²SCAN+rVV10, the best at each charge that the defect held. A relaxation stops, often at its first step in the second functional, once it is predicted to gain under 4 meV more in the first or 8 meV in the second, and that gain is counted. One that runs out of steps may have up to 50 meV left. The size correction (after Kumagai and Oba) uses a static permittivity of 12 to 38 by axis.", "Only the nearest neighbours are listed, so longer bonds may be left out.", "A shallow level's depth isn't the hybrid's own, since the model takes its mass and permittivity from the study in r²SCAN.", "The remaining notes are on the crystal's structure and ground state.", "Without spin–orbit coupling, the gap in r²SCAN+rVV10 of a compound of Pb, Bi or Po can be far wider than the real one, as it is in PbTe and Bi₂Te₃.", "With spin–orbit coupling a gap in r²SCAN+rVV10 is usually too narrow, so it needn't be nearer the real one than the gap without."], "caution": "Some of these results are doubtful; see the notes after them.", "values": {"host_band_gap_eV": 2.05, "stable_charges": [0, -1], "transition_levels": [{"charges": "0/-1", "above_valence_band_eV": 0.01, "below_conduction_band_eV": 2.04, "kind": "shallow acceptor"}]}, "structure": {"cell": {"a": 7.117, "b": 4.118, "c": 10.389, "beta": 100.81}, "sites": [["Y", "2e", 0.235, 0.25, 0.4784], ["Bi", "2e", 0.3505, 0.25, 0.8555], ["Se", "2e", 0.5559, 0.25, 0.3531], ["Se", "2e", 0.748, 0.25, -0.0154], ["Se", "2e", 0.9761, 0.25, 0.6638]], "relaxed_in": "r²SCAN+rVV10", "starting_structure": "a calculated one from the Alexandria database"}, "ground_state": {"method": "r²SCAN+rVV10", "program": "our DFT code", "energy_above_hull_meV_per_atom": 36, "magnetic_order": "none"}, "notes_on_the_results": {"notes": ["VASP then ran DD-RSH-CAM on two of the defect's structures and on the perfect cell, with the atoms held. Those are the states that were stable in r²SCAN or might become so, and the hybrid hasn't tested any other charge. The valence-band top is the perfect cell's highest level, moved by r²SCAN's step from its k-point to the true top, and the gap of 2.1 eV is DD-RSH-CAM's by our DFT code. These values leave out spin–orbit coupling, which narrows the ground state's gap by 0.78 eV. DD-RSH-CAM's share of exact exchange falls from 100% at short range to 12% at long range, which is the inverse of the crystal's electronic permittivity, and is half way between at 0.4 Å.", "As the Fermi level rises through the gap, the defect's charge goes from 0 to −1. (0/−1) is shallow: no deeper state of its hole was found, and a hydrogen-like model with a calculated band mass of 0.66 free-electron masses binds it by roughly 0.015 eV. No positive state was found to be stable in the gap.", "Counting from the valence-band top, the study from r²SCAN+rVV10's energies, in HSE06's gap of 1.9 eV, has (0/−1) shallow, about 0.015 eV from the valence-band top by a hydrogen-like model.", "At a charge of −1, it has 6 Se at 2.71 to 2.94 Å, where Y had 6 Se at 2.80 to 2.92 Å.", "In DD-RSH-CAM some of the charge is in a band at a charge of 0, so that state is left out.", "These further numbers aren't settled. A state at a charge of 0 isn't counted, since some of the charge is in a band. If it is counted, then by DD-RSH-CAM's own states, at 0 and −1, (0/−1) lies 0.06 eV above the valence-band top. The energy of so spread a hole depends on the cell. At its one k-point, the perfect crystal's highest filled level lies 0.21 eV below the valence-band top, and the hole gains up to 0.18 eV by exchange with itself."]}, "run_times": {"this_property": ["Our DFT code, r²SCAN DFPT permittivity and Born charges with their ground state (10 atoms, 48 k-points, further k-points of its own for the field's response): 46 s on 16 vCPUs (AMD EPYC).", "Our DFT code, RPA@r²SCAN dielectric matrix at one q-point with its ground state (10 atoms, 2 k-points, 1,248 empty bands, 150 eV screening cutoff): 42 s on 16 vCPUs (Intel Xeon).", "Our DFT code, DD-RSH-CAM single point (10 atoms, 36 k-points): 1.7 min on 16 vCPUs (Intel Xeon).", "Our DFT code, DD-RSH-CAM's screened stand-in single point with band energies (10 atoms, 36 k-points, bands at 5 k-points): 1.9 min on 16 vCPUs (AMD EPYC).", "Our DFT code, r²SCAN single point, 2 runs (10 atoms): 10 s (36 k-points) and 18 s (144 k-points) on 4 vCPUs (AMD EPYC).", "Our DFT code, r²SCAN single point with band energies (10 atoms, 36 k-points, bands at 89 k-points): 8 s on 16 vCPUs (AMD EPYC).", "Our DFT code, r²SCAN single point with band energies, 2 runs (10 atoms, 36 k-points): 14 s (bands at 19 k-points) and 16 s (bands at 41 k-points) on 4 vCPUs (AMD EPYC).", "Our DFT code, HSE06 single point with band energies (10 atoms, 36 k-points, bands at 5 k-points): 2.4 min on 16 vCPUs (AMD EPYC).", "Our DFT code, r²SCAN single point with band energies (10 atoms, 72 k-points, bands at 4 k-points): 16 s on 4 vCPUs (AMD EPYC).", "Our DFT code, r²SCAN DFPT Γ-point phonons, permittivity and Born charges with their ground state (10 atoms, 48 k-points, further k-points of its own for the field's response): 1.7 min on 16 vCPUs (AMD EPYC).", "pydefect, finite-size charge corrections, 13 runs: 2 to 5 s each on 4 vCPUs, summing to 39 s.", "Its runs, timed or not, include those on the perfect crystal, and the semilocal search for the defect's structures."]}}